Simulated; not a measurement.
{"formula": "NiOBr", "space_group": "P4/nmm", "property": "magnetic ordering temperature, exchange couplings and magnons", "method": {"name": "r²SCAN linear response, with a classical Monte Carlo", "program": "The DFT code and UppASD 6.0.2"}, "notes": ["These values belong to the calculated collinear order, which may well not be the real one, and another order would have others.", "The spins are turned slightly, with all the electrons free to relax, and the energy is mapped on E = −Σ J e·e over pairs of unit vectors, so a positive J favours parallel spins.", "The response leaves out the U with which the crystal was relaxed.", "The model leaves out anisotropy, which can hold a collinear order against a small gain.", "The Curie–Weiss temperature is much rougher than an ordering temperature, and can have the wrong sign where couplings compete.", "A coupling's neighbours are the number of such pairs that an atom of its first site has, on average.", "The remaining notes are on the crystal's structure and ground state.", "r²SCAN+U+rVV10 can choose the wrong magnetic order, or give one to a crystal that really has none."], "caution": "Some of these results are doubtful; see the notes after them.", "values": {"neel_temperature_K": null, "mean_field_temperature_K": null, "curie_weiss_temperature_K": -20, "model_keeps_the_order": false, "magnon_bandwidth_meV": null, "mean_spins_with_what_they_induce_μB": {"Ni": 1.81}, "chief_couplings": [{"pair": "Ni–Ni", "distance_Å": 2.88, "neighbours": 2, "spins": "parallel", "J_meV": 0.46}, {"pair": "Ni–Ni", "distance_Å": 2.88, "neighbours": 2, "spins": "parallel", "J_meV": 0.26}, {"pair": "Ni–Ni", "distance_Å": 2.99, "neighbours": 4, "spins": "parallel", "J_meV": 2.76}, {"pair": "Ni–Ni", "distance_Å": 4.08, "neighbours": 4, "spins": "parallel", "J_meV": -1.64}, {"pair": "Ni–Ni", "distance_Å": 6.45, "neighbours": 8, "spins": "parallel", "J_meV": 0.23}, {"pair": "Ni–Ni", "distance_Å": 6.5, "neighbours": 4, "spins": "parallel", "J_meV": 0.72}, {"pair": "Ni–Ni", "distance_Å": 8.16, "neighbours": 4, "spins": "parallel", "J_meV": -3.74}, {"pair": "Ni–Ni", "distance_Å": 8.86, "neighbours": 4, "spins": "opposed", "J_meV": -0.17}, {"pair": "Ni–Ni", "distance_Å": 10.43, "neighbours": 4, "spins": "parallel", "J_meV": -0.23}, {"pair": "Ni–Ni", "distance_Å": 10.43, "neighbours": 8, "spins": "parallel", "J_meV": 0.01}]}, "structure": {"origin_choice": 2, "cell": {"a": 2.883, "c": 10.805}, "sites": [["Ni", "2c", 0.25, 0.25, 0.1012], ["O", "2c", 0.25, 0.25, 0.9102], ["Br", "2c", 0.25, 0.25, 0.3457]], "relaxed_in": "r²SCAN+U+rVV10 (U = 2.4 eV on Ni)", "starting_structure": "a calculated one from the Alexandria database"}, "ground_state": {"method": "r²SCAN+U+rVV10", "program": "dft", "energy_above_hull_meV_per_atom": 165, "magnetic_order": "antiferromagnetic", "kind_of_order_is_decided_in_this_method": false}, "notes_on_the_results": {"notes": ["An oxide or a halide without a gap is often a false metal, whose couplings can be far from the real crystal's.", "In this calculation it is a metal. The moment on O (0.19 μB) counts as induced, and not as a spin. Induced moments are by Hirshfeld's partitioning.", "All of one atom's couplings add up to: Ni −3.58 meV. In such a sum each counts as positive where it favours this order. The model fades them out between 12 and 24 Å, and each sum is of the faded ones, though the chief couplings are given whole. In the model, parallel spins lie 0.78 meV per spin above this order, with the structure held.", "Cooled in UppASD, the model ends in a spiral or canted state, 13 meV per spin below this order. In that state the Ni–Ni pairs at 4.08 Å that are parallel in this order have a mean cosine of 0.00, and the Ni–Ni pairs at 8.16 Å that are parallel in this order have a mean cosine of −1.00.", "In a classical Monte Carlo (UppASD) the cooled state orders at 58 K, against 87 K in mean field. Since that state isn't the collinear order that was calculated, neither of its temperatures is given as a value. Couplings from small turns may not hold so far from the calculated order, so they suggest only that turning some spins would lower it. In one direction its order has next to no stiffness, since its layers or chains are hardly coupled or since couplings cancel, and a lone layer or chain of such spins never quite orders. So the Monte Carlo's figure is only an estimate: the temperature at which the order spreads across the finite sample that was simulated, or across one of its layers. Whether and where the real crystal orders would depend on its anisotropy and on quantum fluctuations, which are left out.", "The response is on a k-mesh of 560 points, with a smearing of 0.1 eV.", "A metal's distant couplings converge slowly. In our test on 142 metals of up to 16 atoms, by the force theorem, a k-mesh 1.5 times as fine, with the couplings faded out by 36 Å, changed the mean-field temperature by a median 1%. It changed those stiffnesses and magnon speeds that we would give as values by a median 3%, and one in ten by over 14%, and it reversed the order's stability against small turns in 9 of the metals.", "The remaining notes are on the crystal's structure and ground state.", "The crystal's relaxation began in space group P2_1/m with 6 atoms in the primitive cell, and ended within 0.03 Å of the higher symmetry of space group P4/nmm.", "The magnetic order is undecided, since the lowest states are too close to rank with confidence.", "The crystal comes out as a metal with its U, which suits insulators: a U favours moments, and an order of charges or orbitals that would open a gap can be missed."]}, "run_times": {"this_property": ["r²SCAN single point (12 atoms, 80 k-points, spin-polarised, light settings): 90 s on 4 vCPUs (Intel Xeon).", "r²SCAN single point with exchange couplings (12 atoms, 560 k-points, spin-polarised): 19 min on 16 vCPUs (Intel Xeon).", "UppASD, classical Heisenberg Monte Carlo temperature scan with the model's ground state (4 spins and 2,608 couplings per cell, supercells of some thousands of spins): 15 min on 2 vCPUs (Intel Xeon).", "Together these used 5.6 vCPU-hours."]}}